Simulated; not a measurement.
{"molecule": "WF5(NEt2)", "what": "The cross section and rate for the ionisation of (diethylamido)pentafluorotungsten by electrons, with its polarisability, in the gas", "formula": "C4H10F5NW", "ligands": {"NEt2": "diethylamido"}, "about": "Each species is calculated as one molecule in vacuum, in its lowest form found. Molecules are chosen to fill series, and some have never been made.", "series": ["The ions of WF5X, in the gas"], "method": {"structure": "The lowest form found of the neutral, a singlet, from starts that the learned potential OrbMol-v2 proposed. It was relaxed in ωB97X-D3(BJ), in PySCF.", "cross_section": "The binary-encounter-Bethe (BEB) model of Kim and Rudd (Phys. Rev. A 50, 3954), a formula with no fitted constant, on the binding and kinetic energies of Hartree–Fock orbitals from PySCF 2.15.1. Those are in def2-TZVP. The level with the largest share (99%) of the orbital that ωB97X-D3(BJ)'s ion lacks is moved to ωB97M-V's vertical ionisation energy, as is any that lies above that, and the others keep Hartree–Fock's energies, which are often too deep. The rates depend strongly on those levels, so they're rougher than the peak. It's the total over all the ions that a collision gives, but leaves out excitation followed by autoionisation. Orbitals of like energies are listed together. Atoms beyond Ne have that basis uncontracted, and SBKJC core potentials, after Huo and Kim (Chem. Phys. Lett. 319, 576). Ionisation from those cores is left out.", "on_G₀W₀'s_levels": "The same sum, on ωB97X-D3(BJ)'s orbitals in that basis, with their binding energies from PySCF's G₀W₀ (density-fitted, by analytic continuation), and with no level moved. Each estimates a band of the photoelectron spectrum, without spin–orbit coupling, though beyond about 20 eV a real band often breaks up into satellites. Levels that DFT puts deeper than 40 eV only keep DFT's energies, and are marked so. A level's make-up is Löwdin's, in the free atoms' orbitals.", "dipole_and_polarisability": "ωB97M-V without its VV10 term, in PySCF, with all electrons in x2c-TZVPPall and diffuse functions. The polarisability is the electronic part alone, from the dipole in small static fields."}, "checks_against_measurements": ["On 1 measured peak cross section of a transition metal's compound, BEB on Hartree–Fock's levels is off by 0.30 Å² (2.0%), but that is too few to judge. BEB on G₀W₀'s levels is off by 9.7%.", "The rates, and the cross sections away from the peak, aren't checked.", "On 23 measured first photoelectron bands of transition metals' compounds (mostly closed shells), G₀W₀ is off by a mean of 0.25 eV (2.6%) and at most 0.7 eV, which passes the limit of 5% that was set beforehand. Their deeper levels aren't checked.", "On 16 measured polarisabilities (of hydrides, halides, three metallocenes and OsO4), ωB97M-V is off by a mean of 0.31 Å³ (3.6%), which passes the limit of 6% that was set beforehand, as do its trends. It had no case like this one, so this counts as unchecked."], "vertical_ionisation_energy_eV": {"ωB97M-V": 9.92, "PBE0-D3(BJ)": 9.79, "r²SCAN-D4": 9.58, "B2GP-PLYP-D3(BJ)": 10.03}, "Hartree–Fock_orbitals_[binding_eV,kinetic_eV,electrons]": [[11.4, 49.3, 2, "moved to the ionisation energy"], [13.6, 38.5, 2], [14.3, 31.7, 2], [14.9, 30.1, 2], [15.0, 37.3, 2], [15.2, 31.5, 2], [16.3, 40.5, 4], [16.6, 59.3, 2], [17.0, 59.0, 2], [17.0, 86.7, 4], [17.8, 85.3, 6], [17.9, 63.3, 4], [18.4, 78.8, 2], [18.6, 69.5, 2], [19.0, 69.2, 2], [19.7, 68.2, 2], [19.8, 53.7, 2], [20.1, 60.5, 4], [20.7, 75.6, 2], [21.3, 77.4, 2], [22.8, 40.3, 2], [24.5, 35.3, 2], [27.3, 39.7, 2], [29.0, 36.8, 2], [34.2, 47.9, 2], [42.4, 107.7, 6], [43.6, 103.3, 4], [60.3, 50.7, 6], [100.8, 37.2, 2], [306.8, 435.9, 8], [425.3, 601.9, 2], [715.8, 1013.4, 10]], "BEB_cross_section_Å²": {"10 eV": 0.00758, "12 eV": 0.216, "15 eV": 0.639, "20 eV": 3.13, "30 eV": 9.27, "50 eV": 15.7, "70 eV": 18.1, "100 eV": 18.9, "200 eV": 16.6, "500 eV": 10.5, "1000 eV": 6.61}, "its_peak": {"eV": 100, "Å²": 18.9}, "BEB_rate_coefficient_for_Maxwellian_electrons_m³_per_s": {"kT = 2 eV": {"value": 1.4e-16, "with_the_methods'_highest_and_lowest_ionisation_energies": [1.3e-16, 1.6e-16]}, "kT = 3 eV": {"value": 1.4e-15, "with_the_methods'_highest_and_lowest_ionisation_energies": [1.4e-15, 1.5e-15]}, "kT = 5 eV": {"value": 1.2e-14, "with_the_methods'_highest_and_lowest_ionisation_energies": [1.2e-14, 1.3e-14]}, "kT = 10 eV": {"value": 8.9e-14, "with_the_methods'_highest_and_lowest_ionisation_energies": [8.8e-14, 9e-14]}}, "on_G₀W₀'s_levels": {"G₀W₀_levels_[binding_eV,kinetic_eV,electrons,make-up]": [[10.3, 53.8, 2, "49% N 2p"], [12.5, 44.9, 2, "34% C 2p, 31% H 1s"], [13.3, 33.7, 2, "48% C 2p, 42% H 1s"], [13.8, 43.7, 2, "48% C 2p, 22% H 1s"], [14.0, 35.9, 4, "54% C 2p, 32% H 1s"], [14.0, 86.6, 4, "94% F 2p"], [14.3, 91.4, 2, "98% F 2p"], [14.9, 57.6, 4, "44% F 2p, 34% C 2p"], [14.9, 87.9, 2, "97% F 2p"], [15.0, 75.2, 4, "76% F 2p"], [15.3, 66.2, 2, "68% F 2p"], [15.5, 50.0, 2, "39% C 2p, 37% F 2p"], [15.5, 82.9, 2, "91% F 2p"], [15.8, 63.4, 2, "62% F 2p, 24% C 2p"], [16.3, 60.5, 4, "55% F 2p, 20% C 2p"], [16.8, 61.0, 2, "59% F 2p, 24% W 5d"], [17.2, 65.4, 2, "68% F 2p"], [17.5, 42.5, 2, "31% C 2p, 25% F 2p"], [17.6, 72.8, 2, "75% F 2p"], [17.9, 41.4, 2, "35% C 2p"], [18.1, 77.9, 2, "74% F 2p"], [20.1, 40.5, 2, "28% H 1s, 24% C 2s"], [21.8, 36.2, 2, "35% C 2s, 30% H 1s"], [23.8, 40.8, 2, "43% C 2s, 26% H 1s"], [25.3, 37.8, 2, "57% C 2s, 24% H 1s"], [28.9, 48.2, 2, "43% N 2s, 27% C 2s"], [35.8, 109.2, 6, "95% F 2s"], [36.8, 104.0, 4, "84% F 2s"], [53.7, 50.3, 6, "96% W 5p", "DFT's"], [89.5, 37.5, 2, "97% W 5s", "DFT's"], [280.7, 435.5, 8, "99% C 1s", "DFT's"], [393.7, 601.3, 2, "100% N 1s", "DFT's"], [674.0, 1012.9, 10, "100% F 1s", "DFT's"]], "BEB_cross_section_Å²": {"12 eV": 0.156, "15 eV": 0.949, "20 eV": 5.06, "30 eV": 12.4, "50 eV": 19.6, "70 eV": 22.1, "100 eV": 22.7, "200 eV": 19.6, "500 eV": 12.3, "1000 eV": 7.67}, "its_peak": {"eV": 94, "Å²": 22.7}, "BEB_rate_coefficient_for_Maxwellian_electrons_m³_per_s": {"kT = 2 eV": 1.7e-16, "kT = 3 eV": 2e-15, "kT = 5 eV": 1.8e-14, "kT = 10 eV": 1.2e-13}, "agreement": "Its first level, at 10.26 eV, is 3% above ωB97M-V's vertical ionisation energy. Its peak is 20% above that on Hartree–Fock's levels, and its rate at kT = 3 eV is 43% above theirs."}, "in_ωB97M-V": {"dipole_moment_D": 5.8, "mean_polarisability_Å³": 16.0}, "atoms_in_ωB97X-D3(BJ)_Å": "W 0.000 0.000 0.000; F -1.510 -0.271 -1.045; F 0.897 0.480 -1.556; F -0.499 1.804 0.191; F -0.930 -0.353 1.571; F 1.495 0.334 1.049; C 2.600 -2.687 0.823; C 1.079 -2.612 0.911; N 0.502 -1.829 -0.193; C 0.340 -2.565 -1.457; C -0.926 -3.417 -1.465; H 2.930 -3.164 -0.112; H 2.992 -3.283 1.662; H 3.041 -1.682 0.877; H 0.773 -2.151 1.861; H 0.631 -3.619 0.885; H 1.237 -3.189 -1.604; H 0.318 -1.839 -2.281; H -0.917 -4.166 -0.659; H -1.817 -2.785 -1.344; H -1.007 -3.952 -2.423", "run_times": ["ωB97X-D3(BJ) relaxations of a neutral species, with its vibrations, and its single points in four functionals and with spin–orbit coupling, and its ions at that structure, its Hartree–Fock orbitals and its dipole in small fields, in PySCF (21 atoms): 1,582 s on 16 vCPUs (AMD EPYC).", "ωB97X-D3(BJ) single points of a neutral and its cation, with the neutral's Hartree–Fock orbitals and G0W0 levels, in PySCF (21 atoms): 240 s on 16 vCPUs (Intel Xeon)."]}